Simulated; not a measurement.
{"material": "amorphous SiO₂/largely crystalline HfO₂ with an oxide layer of 75% Sc and 25% Bi", "family": "dipole layers between amorphous silica and largely crystalline hafnia", "design": {"dopant": "Bi", "codopant": "Sc", "share": 75}, "added_cations_1e14_per_cm2": {"Bi": 1.81, "Sc": 5.44}, "method": "Learned potentials made this structure. NEP89 quenched the two films, and PET-MAD relaxed them, and then, with every mass set to 25 u, melted the middle of the stack at 5000 K, held it at 3200 K for 4.5 ps, cooled it to 1400 K in 9 ps and then to 100 K, and relaxed it. r²SCAN at 500 eV (PAW, Γ point, dipole correction) then relaxed it for up to 12 steps, towards 0.12 eV/Å. Atoms tagged 0 stayed where the potentials put them, and those tagged 2 moved as one body. The undoped stacks' and crystalline oxides' values were calculated beforehand in the DFT code, with the same PAW files. A threshold shift is the vacuum step of a blank, which is the same stack with a layer of HfO₂, less this stack's.", "check_against_measurements": "This method missed its check: for six elements, differences between mean shifts were 0.32 V off, where 0.25 was allowed and predicting no change gives 0.44. That supports a large change's direction, and not its size. The other quantities are unchecked. No measured shift was compared for Bi. Measured with Sc alone, in other stacks: −0.05 V for a whole film of its oxide, with fixed charge taken out (Adachi et al., ECS Transactions 11(4), 157, 2007).", "limits": "There is no silicon channel, gate metal or fixed charge, and the layer was put at the interface by hand. The potentials have no explicit long-range electrostatics. PET-MAD's energies favour large dipoles more than r²SCAN's do, so it probably exaggerates differences between layers. The slab's free faces can set its gap. The melt's height is fixed by an assumed volume for each oxide, which the added thickness mostly repeats.", "note": "This is one small glass. Its step scatters from glass to glass by 0.6 to 1.2 V, depending on the layer, so only the mean of many is a prediction. A state's shares are as the DFT code divides it among the atoms, and another division would give other shares.", "zero_of_the_shifts": "The blank only adds HfO₂ to HfO₂, which should shift nothing, yet its vacuum step lies 0.26 ± 0.05 V from that of the stack with no layer, for an unknown cause. So the zero of these shifts is unsure by about that much, and those from the blank were mostly more negative than the measured ones.", "threshold_shift_of_all_cells_V": {"mean": -0.292, "standard_error": 0.066, "cells": 126, "mean_from_the_stack_with_no_layer": -0.022}, "r2SCAN": {"vacuum_step_hafnia_less_silica_eV": -0.933, "slab_gap_eV": 4.262, "highest_filled_state_shares": {"O": 0.95, "Si": 0.0, "Hf": 0.04, "Bi": 0.0, "Sc": 0.0}, "lowest_empty_state_shares": {"O": 0.35, "Si": 0.01, "Hf": 0.14, "Bi": 0.22, "Sc": 0.28}, "threshold_shift_V": -0.56, "largest_force_left_eV_per_angstrom": 0.093, "dopants": {"Bi": {"effective_coordination_number": 4.27, "oxygen_bond_angstrom": 2.271, "share_of_its_oxygens_on_Si": 0.64, "share_of_its_oxygens_on_Hf": 0.36}, "Sc": {"effective_coordination_number": 4.85, "oxygen_bond_angstrom": 2.071, "share_of_its_oxygens_on_Si": 0.56, "share_of_its_oxygens_on_Hf": 0.48}}, "Si_O_Si_bridges": 39, "oxygens_on_one_Si": 18, "O_O_bonds": 0}, "HSE06_on_that_structure": {"vacuum_step_hafnia_less_silica_eV": -1.034, "slab_gap_eV": 5.367}, "structure_from_the_learned_potentials": {"cell_angstrom": [10.5, 10.5, 29.0], "elements": "O Si Si O O Si Si O O Si O O Si O O O O O Si O O O O O O O O O Si O O Si O O O Si Si O O O Si O O O Si O O Si O O Si Si Si O Si O O O O Si O O Si Si Si O Si Si O O O O Hf Hf O Hf Hf O O O Hf Hf O O O O O O O O O O Hf O O O Hf Hf Hf O O O O O O Hf O Hf O O O O O O O O O Hf Hf Hf O O O Hf O O O Hf O O Hf Hf Hf O O Hf O O Hf O O Hf O Hf O O O O Bi Sc O Sc Sc Sc Bi Sc O O O O O O Sc O", "tags": "10001011111010010011000010101010111011110000100001011100011010100010011012111211221212221212222112122111222112121122222121111112121121222211112211111111111111111111", "positions_angstrom": [[8.963, 0.107, 12.196], [2.773, 7.508, 6.12], [5.548, 6.995, 6.924], [3.584, 1.217, 7.865], [2.465, 1.93, 10.193], [3.217, 6.475, 8.63], [10.13, 4.983, 10.705], [1.016, 8.445, 9.883], [3.376, 9.97, 9.879], [8.536, 7.587, 15.859], [7.582, 2.586, 9.291], [2.497, 7.604, 7.719], [2.87, 8.873, 13.525], [8.548, 8.969, 5.962], [0.393, 4.509, 6.698], [7.722, 1.644, 14.246], [6.854, 7.806, 7.436], [10.115, 5.268, 9.061], [3.627, 1.086, 9.462], [7.079, 7.337, 15.13], [9.142, 8.653, 8.532], [6.147, 5.694, 6.162], [2.276, 0.732, 5.732], [8.913, 0.657, 7.499], [0.499, 3.584, 10.818], [10.33, 0.14, 5.354], [2.192, 8.867, 11.981], [8.212, 4.478, 7.405], [6.415, 2.126, 13.313], [4.796, 1.503, 5.582], [8.571, 4.613, 11.086], [2.027, 4.667, 6.652], [3.169, 7.132, 10.131], [6.914, 9.021, 11.962], [5.009, 1.883, 9.818], [0.05, 9.358, 8.952], [6.007, 3.108, 9.39], [9.7, 6.52, 15.442], [8.972, 9.113, 15.49], [6.625, 6.114, 12.27], [6.69, 4.342, 6.863], [7.545, 0.778, 5.238], [4.416, 7.71, 5.967], [2.776, 3.269, 6.242], [7.481, 10.417, 11.458], [5.593, 3.934, 8.005], [2.401, 5.958, 5.684], [9.656, 5.201, 7.514], [9.346, 6.672, 6.903], [6.539, 1.139, 12.029], [8.824, 0.057, 5.967], [1.751, 2.711, 11.416], [2.563, 8.618, 10.397], [10.357, 0.129, 9.917], [1.202, 10.078, 6.059], [2.55, 5.073, 8.14], [4.798, 6.534, 8.284], [0.146, 5.884, 11.941], [2.72, 3.539, 12.385], [6.364, 1.635, 5.995], [5.987, 4.216, 10.557], [6.475, 1.238, 7.577], [7.043, 4.728, 11.673], [3.366, 1.736, 6.349], [7.773, 1.135, 8.561], [0.888, 9.844, 7.65], [2.076, 0.708, 15.122], [8.456, 7.984, 7.227], [6.737, 3.186, 5.75], [0.935, 1.557, 12.266], [7.573, 0.094, 9.815], [1.851, 8.677, 5.466], [4.598, 3.233, 19.519], [4.545, 2.18, 23.336], [0.952, 4.472, 17.932], [7.99, 3.527, 19.622], [1.039, 8.414, 19.671], [2.794, 1.031, 23.76], [0.954, 9.658, 18.104], [6.305, 9.865, 20.082], [2.792, 10.097, 22.233], [6.298, 10.096, 22.231], [9.703, 7.32, 19.737], [4.545, 3.433, 21.754], [4.816, 5.023, 14.926], [6.297, 8.723, 23.701], [9.795, 8.722, 23.712], [8.056, 8.685, 21.749], [10.101, 3.727, 14.472], [2.793, 6.284, 23.761], [6.584, 2.142, 19.261], [4.545, 0.708, 21.945], [9.792, 4.842, 22.237], [8.044, 5.96, 21.941], [6.296, 1.031, 23.759], [2.705, 9.793, 20.124], [7.99, 8.508, 19.485], [4.544, 7.43, 23.333], [3.457, 3.732, 14.261], [1.037, 8.684, 21.749], [8.047, 3.435, 21.752], [9.843, 9.826, 20.123], [6.293, 7.431, 19.312], [1.12, 1.814, 17.982], [1.044, 0.711, 21.944], [2.792, 4.844, 22.239], [4.544, 5.958, 21.946], [2.637, 5.73, 18.316], [6.259, 4.501, 20.148], [6.296, 3.472, 23.707], [4.47, 9.629, 18.191], [8.047, 0.711, 21.941], [2.878, 7.261, 19.653], [8.132, 10.125, 18.131], [1.044, 3.433, 21.757], [2.791, 8.723, 23.701], [6.295, 6.282, 23.76], [8.047, 2.178, 23.334], [6.295, 4.844, 22.236], [9.775, 5.872, 18.285], [4.546, 8.683, 21.749], [4.298, 4.569, 17.989], [1.846, 8.088, 14.528], [6.018, 0.466, 18.228], [9.708, 2.15, 19.732], [4.454, 1.739, 18.094], [9.87, 4.696, 20.067], [8.046, 7.43, 23.332], [8.46, 7.408, 17.518], [9.79, 3.47, 23.711], [9.968, 0.607, 18.498], [1.076, 3.181, 19.636], [1.041, 7.431, 23.334], [3.597, 7.015, 16.963], [9.792, 6.279, 23.761], [9.795, 10.092, 22.235], [9.795, 1.027, 23.762], [1.042, 5.959, 21.945], [4.608, 8.399, 19.712], [9.226, 1.741, 16.903], [6.41, 0.38, 16.3], [8.241, 0.422, 15.788], [2.795, 3.473, 23.712], [1.044, 2.177, 23.339], [4.344, 8.301, 13.504], [2.799, 2.134, 19.89], [8.312, 4.574, 17.964], [2.497, 2.286, 15.359], [9.373, 2.562, 12.877], [0.386, 5.664, 14.052], [2.675, 10.487, 13.792], [2.072, 8.337, 16.5], [6.222, 7.728, 13.251], [0.328, 10.257, 11.724], [5.517, 5.95, 16.596], [0.477, 2.772, 16.112], [2.626, 10.296, 16.343], [2.696, 4.624, 20.053], [1.954, 4.927, 14.891], [1.044, 7.076, 17.872], [0.45, 0.942, 15.116], [7.098, 3.568, 12.845], [2.821, 0.573, 18.449], [4.988, 2.344, 13.92]]}, "structure_after_r2SCAN": {"cell_angstrom": [10.5, 10.5, 29.0], "elements": "O Si Si O O Si Si O O Si O O Si O O O O O Si O O O O O O O O O Si O O Si O O O Si Si O O O Si O O O Si O O Si O O Si Si Si O Si O O O O Si O O Si Si Si O Si Si O O O O Hf Hf O Hf Hf O O O Hf Hf O O O O O O O O O O Hf O O O Hf Hf Hf O O O O O O Hf O Hf O O O O O O O O O Hf Hf Hf O O O Hf O O O Hf O O Hf Hf Hf O O Hf O O Hf O O Hf O Hf O O O O Bi Sc O Sc Sc Sc Bi Sc O O O O O O Sc O", "tags": "10001011111010010011000010101010111011110000100001011100011010100010011012111211221212221212222112122111222112121122222121111112121121222211112211111111111111111111", "positions_angstrom": [[8.914, 0.22, 12.264], [2.773, 7.508, 6.12], [5.548, 6.995, 6.924], [3.584, 1.217, 7.865], [2.445, 1.98, 10.184], [3.217, 6.475, 8.63], [10.1, 5.069, 10.682], [0.993, 8.229, 9.602], [3.261, 9.969, 9.874], [8.409, 7.512, 15.492], [7.571, 2.59, 9.278], [2.497, 7.604, 7.719], [2.617, 8.742, 13.294], [8.548, 8.969, 5.962], [0.393, 4.509, 6.698], [7.67, 1.869, 14.142], [6.854, 7.806, 7.436], [10.115, 5.268, 9.061], [3.577, 1.079, 9.461], [6.948, 7.23, 14.812], [9.142, 8.653, 8.532], [6.147, 5.694, 6.162], [2.276, 0.732, 5.732], [8.913, 0.657, 7.499], [0.457, 3.667, 10.747], [10.33, 0.14, 5.354], [1.917, 8.685, 11.801], [8.212, 4.478, 7.405], [6.363, 2.323, 13.233], [4.796, 1.503, 5.582], [8.528, 4.709, 11.054], [2.027, 4.667, 6.652], [3.183, 7.12, 10.125], [6.772, 9.256, 12.016], [4.983, 1.849, 9.805], [0.05, 9.358, 8.952], [5.98, 3.08, 9.378], [9.552, 6.355, 15.281], [8.898, 8.974, 15.019], [6.552, 6.326, 11.932], [6.69, 4.342, 6.863], [7.545, 0.778, 5.238], [4.416, 7.71, 5.967], [2.776, 3.269, 6.242], [7.463, 10.572, 11.47], [5.593, 3.934, 8.005], [2.401, 5.958, 5.684], [9.656, 5.201, 7.514], [9.346, 6.672, 6.903], [6.603, 1.405, 11.901], [8.824, 0.057, 5.967], [1.708, 2.819, 11.351], [2.432, 8.563, 10.254], [10.509, -0.009, 10.08], [1.202, 10.078, 6.059], [2.55, 5.073, 8.14], [4.798, 6.534, 8.284], [0.14, 5.954, 11.91], [2.669, 3.712, 12.279], [6.364, 1.635, 5.995], [5.935, 4.207, 10.52], [6.475, 1.238, 7.577], [6.967, 4.86, 11.573], [3.366, 1.736, 6.349], [7.773, 1.135, 8.561], [0.888, 9.844, 7.65], [1.771, 0.673, 14.777], [8.456, 7.984, 7.227], [6.737, 3.186, 5.75], [0.856, 1.753, 12.25], [7.638, 0.121, 9.831], [1.851, 8.677, 5.466], [4.464, 3.06, 18.997], [4.36, 2.044, 22.804], [0.704, 4.281, 17.405], [7.831, 3.374, 19.085], [0.873, 8.213, 19.185], [2.609, 0.895, 23.228], [0.836, 9.498, 17.645], [6.114, 9.731, 19.518], [2.607, 9.961, 21.701], [6.112, 9.96, 21.699], [9.551, 7.162, 19.23], [4.359, 3.297, 21.222], [4.785, 5.086, 14.563], [6.112, 8.587, 23.169], [9.61, 8.586, 23.18], [7.87, 8.549, 21.217], [10.136, 3.808, 14.196], [2.607, 6.148, 23.229], [6.442, 1.982, 18.685], [4.36, 0.572, 21.413], [9.607, 4.706, 21.705], [7.859, 5.824, 21.409], [6.11, 0.895, 23.227], [2.554, 9.634, 19.619], [7.817, 8.388, 18.991], [4.359, 7.294, 22.801], [3.391, 3.751, 14.142], [0.851, 8.548, 21.217], [7.862, 3.299, 21.22], [9.651, 9.656, 19.619], [6.113, 7.284, 18.833], [0.969, 1.656, 17.557], [0.858, 0.575, 21.412], [2.606, 4.708, 21.707], [4.358, 5.822, 21.414], [2.475, 5.527, 17.711], [6.086, 4.334, 19.604], [6.111, 3.336, 23.175], [4.258, 9.471, 17.632], [7.861, 0.575, 21.409], [2.684, 7.089, 19.135], [8.004, 10.02, 17.618], [0.858, 3.297, 21.225], [2.605, 8.587, 23.169], [6.109, 6.146, 23.228], [7.861, 2.042, 22.803], [6.109, 4.708, 21.704], [9.589, 5.765, 17.731], [4.36, 8.547, 21.217], [4.143, 4.352, 17.44], [1.68, 7.887, 14.321], [5.848, 0.295, 17.654], [9.547, 1.997, 19.295], [4.298, 1.579, 17.572], [9.687, 4.548, 19.527], [7.861, 7.294, 22.8], [8.244, 7.363, 17.127], [9.605, 3.334, 23.179], [9.822, 0.467, 18.067], [0.901, 3.051, 19.158], [0.856, 7.295, 22.802], [3.65, 6.929, 16.688], [9.606, 6.143, 23.23], [9.61, 9.956, 21.703], [9.609, 0.891, 23.23], [0.857, 5.823, 21.414], [4.402, 8.231, 19.168], [9.057, 1.689, 16.562], [6.332, 0.158, 15.745], [8.21, 0.326, 15.363], [2.609, 3.337, 23.18], [0.858, 2.041, 22.807], [4.138, 8.361, 13.332], [2.658, 2.008, 19.413], [8.087, 4.503, 17.448], [2.224, 2.226, 14.985], [9.256, 2.706, 12.662], [0.493, 5.762, 13.975], [2.202, 10.358, 13.413], [2.15, 8.29, 16.265], [6.034, 7.8, 13.058], [0.349, 10.367, 11.982], [5.559, 5.815, 16.323], [0.278, 2.778, 15.845], [2.466, 10.259, 15.895], [2.48, 4.509, 19.486], [1.972, 4.952, 15.002], [0.926, 6.918, 17.346], [0.147, 0.831, 14.761], [6.963, 3.824, 12.849], [2.664, 0.462, 18.013], [4.9, 2.357, 13.812]]}, "run_times": ["melt and quench of 2 cells with the learned potential PET-MAD, 64 runs (164 atoms): 3,296 to 5,388 s each on 4 vCPUs (AMD EPYC).", "r²SCAN relaxation, 126 runs (164 atoms): 92 to 1,962 s each on 16 vCPUs (AMD EPYC, Intel Xeon).", "HSE06 single point, 4 runs (164 atoms): 405 to 858 s each on 16 vCPUs (AMD EPYC, Intel Xeon)."]}